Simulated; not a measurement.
{"formula": "Au2InAl3", "space_group": "P-4m2", "property": "optical response and colour of a metal", "method": {"name": "r²SCAN", "program": "dft", "known_error": "In our tests on 21 metals, its reflectance near 633 nm missed the measured one by 4 percentage points in the median, but by 19 to 28 in copper, TiN and AuAl₂, and in an earlier test by 38 in VN."}, "notes": ["The spectrum is that of independent particles, without local fields or spin–orbit coupling. The free electrons' damping isn't calculated, but taken as 0.1 eV. The transitions between bands are smeared by 0.1 eV, and their lifetimes, which would smooth peaks and dips, are left out.", "A reflectance is a flat surface's at normal incidence, and the colour is that of its mirror reflection in daylight. They and ε are means over polarisations. The film is free-standing and has that mean ε, and the sunlight is AM1.5G. The sphere is far smaller than the wavelength, and a value for a range is a mean over photon energy. The dip is the lowest clear local minimum from 390 to 750 nm, and its place is only rough.", "r²SCAN puts the filled d bands of Au too high, so any transitions from them begin too low, in a true metal by some tenths of an eV.", "The lowest plasmon is taken as the first energy at which ε₁ rises through zero with an ε₂ under 2, or under 5 if that zero is sharp. The strongest peak of energy loss can lie far higher. Over 8 eV ε₁ often grazes zero, so the plasmon can be many eV wide, and another zero could have counted. Its energy hasn't been tested against measurement."], "structure": {"cell": {"a": 4.343, "c": 6.176}, "sites": [["Au", "2g", 0, 0.5, 0.2701], ["In", "1a", 0, 0, 0], ["Al", "1b", 0.5, 0.5, 0], ["Al", "1c", 0.5, 0.5, 0.5], ["Al", "1d", 0, 0, 0.5]], "relaxed_in": "r²SCAN", "starting_structure": "a calculated one from the Open Quantum Materials Database"}, "values": {"unscreened_plasma_energy_of_free_electrons_eV": 7.46, "least_unscreened_plasma_energy_over_polarisations_eV": 7.19, "polarisation_of_plasmon_and_onset": "none, as they are those of the mean ε", "lowest_plasmon_eV": 14.38, "interband_onset_eV": null, "reflectance_percent": {"450 nm": 51, "550 nm": 28, "633 nm": 49, "650 nm": 56}, "permittivity_at_633_nm": {"ε1": -3.2, "ε2": 5.4}, "dip_in_reflectance": {"wavelength_nm": 550, "reflectance_percent": 28}, "interband_ε2": {"0.5 eV": 41, "0.75 eV": 15, "1 eV": 7.2, "1.25 eV": 4.2, "1.5 eV": 3.7, "2 eV": 4.8, "3 eV": 24, "5 eV": 5.5}, "plasmonic_quality_−ε1/ε2_at_633_nm": 0.59, "colour_CIELAB": {"L*": 64, "a*": 21, "b*": -18, "C*": 28}, "sunlight_absorbed_by_an_opaque_piece_percent": 31, "daylight_through_a_10_nm_film_percent": 52, "width_of_hyperbolic_range_eV": 0.0, "absorption_of_a_small_sphere_in_water_um2_per_um3": {"400 to 700 nm": 18, "700 to 1350 nm": 4.2}, "mean_interband_ε2_from_800_to_2500_nm": 11}, "ground_state": {"method": "r²SCAN", "program": "dft", "energy_above_hull_meV_per_atom": 49, "magnetic_order": "none"}, "notes_on_the_results": {"notes": ["The free electrons' plasma energy is 7.46 eV (7.6 across c and 7.2 along c). The mean ε₁ first rises through zero at 2.11 eV, but with an ε₂ of 5.7 that is too damped to count as a plasmon. The lowest zero that is sharp, or has little loss, is the plasmon at 14.38 eV.", "Up to 8 eV, the mean ε₂ of the transitions between bands has a local peak of 24 at 3.0 eV. It is already over 1 at 0.3 eV, the lowest energy that is looked at, so no onset is given. A clear window, in which it stays under 1 just above the plasmon, is looked for only where the plasmon lies under 5 eV.", "Between 0.5 and 5 eV, a small sphere of it in water absorbs with its most prominent peak at 1.95 eV, where its cross-section for each volume is 39 μm² per μm³ and ε is −3.3 + 5.0i. By 5 eV that cross-section has risen further, to 93. The sphere's plasmon needs ε₁ near −3.5 and a small ε₂."]}, "run_times": {"this_property": ["r²SCAN single point with independent-particle optics (6 atoms, 490 k-points, 245-point k-mesh for the optics, 66 bands, k·p interpolation between the k-points): 36 s on 4 vCPUs (AMD EPYC)."]}}